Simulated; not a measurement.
{"formula": "AgNi(CO3)2", "space_group": "C2/c", "property": "electric field gradients and quadrupole couplings", "method": {"name": "r²SCAN+U (U = 2.4 eV on Ni)", "program": "our DFT code", "known_error": "In our tests on 74 crystals, none a known magnet or with a U, 83 quadrupole couplings lay typically 10% from the measured ones, but small ones can be far off, and in four salts with nearly degenerate d orbitals Fe's Mössbauer splittings were mostly 1.6 to 3 times too large."}, "notes": ["The gradients are for atoms at rest. Vzz is the tensor's principal value of largest size. A coupling is the size of eQVzz/h, for the isotope's tabulated quadrupole moment Q (Stone, IAEA, INDC(NDS)-0833, 2021). A site's number counts its element's sites in the structure's order.", "The gradient at Ni is less sure than the known error says. In our repeats of gradients over 0.3 × 10²¹ V/m² that passed our other checks, our DFT code's and VASP's sizes differed by over a quarter at 17 of 48 sites of Ni and 12 of 44 of Ir, against 4% of all others.", "The gradients are those of the magnetic state, whose order, uneven filling of the orbitals or slight distortion can give a site a gradient or an asymmetry that the structure's symmetry forbids. Where it makes a site's atoms differ, the largest is given. An NQR line leaves out the hyperfine field of that order, which would split it.", "The remaining notes are on the crystal's structure and ground state.", "r²SCAN+U can choose the wrong magnetic order, or give one to a crystal that really has none."], "caution": "Some of these results are doubtful; see the notes after them.", "values": {"sites": {"Ag": {"Vzz_1e21_V_per_m2": 9.91, "asymmetry": 0.05}, "Ni": {"Vzz_1e21_V_per_m2": -2.06, "asymmetry": 0.25, "isotope": "61Ni", "quadrupole_coupling_size_MHz": 8.05, "highest_NQR_line_MHz": 4.07}, "C": {"Vzz_1e21_V_per_m2": 2.81, "asymmetry": 0.07}, "O1": {"Vzz_1e21_V_per_m2": 12.3, "asymmetry": 0.68, "Vzz_axis": "towards a neighbouring C", "isotope": "17O", "quadrupole_coupling_size_MHz": 7.6, "highest_NQR_line_MHz": 2.12}, "O2": {"Vzz_1e21_V_per_m2": -10.6, "asymmetry": 0.91, "Vzz_axis": "at 86° to its shortest bond (to C)", "isotope": "17O", "quadrupole_coupling_size_MHz": 6.56, "highest_NQR_line_MHz": 1.76}, "O3": {"Vzz_1e21_V_per_m2": 11.4, "asymmetry": 1.0, "isotope": "17O", "quadrupole_coupling_size_MHz": 7.07, "highest_NQR_line_MHz": 1.87}}}, "structure": {"cell": {"a": 7.752, "b": 9.583, "c": 5.886, "beta": 105.93}, "sites": [["Ag", "4e", 0, 0.1214, 0.25], ["Ni", "4e", 0, 0.5891, 0.25], ["C", "8f", 0.2448, 0.1501, 0.7518], ["O", "8f", 0.1181, 0.4148, 0.1156], ["O", "8f", 0.1285, 0.0758, 0.6067], ["O", "8f", 0.2259, 0.2824, 0.7582]], "relaxed_in": "r²SCAN+U (U = 2.4 eV on Ni)", "starting_structure": "a calculated one from the Alexandria database"}, "ground_state": {"method": "r²SCAN+U", "program": "our DFT code", "energy_above_hull_meV_per_atom": 82, "magnetic_order": "antiferromagnetic"}, "notes_on_the_results": {"notes": ["By Löwdin's projections, O1's p orbital along the axis of Vzz holds 1.45 electrons, and the two across it 1.75 each on average; O2's p orbital along the axis of Vzz holds 1.77 electrons, and the two across it 1.53 each on average; O3's p orbital along the axis of Vzz holds 1.46 electrons, and the two across it 1.73 each on average. These counts move charge from anions to cations, so they compare only between sites with like neighbours, and to about 0.03 electron. In our tests such counts followed large changes of a gradient, but not always those of about 10%.", "Where the asymmetry is near 1, Vzz's sign and axis say little.", "The remaining notes are on the crystal's structure and ground state.", "The crystal has moments on Ag, which has no U, and in our tests on such compounds the gap in r²SCAN+U was typically a third of HSE06's."]}, "run_times": {"this_property": ["Our DFT code, r²SCAN+U single point with electric field gradients (40 atoms, 90 k-points, spin-polarised): 48 s on 16 vCPUs (AMD EPYC).", "Our DFT code, r²SCAN+U single point (40 atoms, 90 k-points, spin-polarised): 56 s on 16 vCPUs (AMD EPYC).", "Together these used 28 vCPU-minutes."]}}